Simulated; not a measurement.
{"formula": "Mg(OH)2", "space_group": "P-3m1", "property": "the optical frequencies, with the atoms that move in each", "method": {"name": "lattice dynamics at Γ, starting from the crystal as relaxed in PBE+D3", "program": "our DFT code", "run_in": "PBE+D3", "as_run": ["Our DFT code calculated the vibrations at Γ by perturbation theory in PBE+D3, for the relaxed crystal."], "in_general": "The harmonic frequencies at the zone centre of the primitive cell are calculated in the ground state's own method and magnetic order, for a metal or an insulator. They leave out the longitudinal shift, anharmonicity and the rest of the zone, so they can't show that a crystal is stable. Against 15 or more crystals' measurements, r²SCAN's and HSE06's highest frequency was typically 2 or 3% off, more if soft. Our DFT code gives the force constants, or VASP the forces on displaced atoms, from which our own scripts take them. The scripts impose the crystal's symmetry and the acoustic sum rule, and find the modes."}, "notes": ["Our DFT code calculated the vibrations at Γ by perturbation theory in PBE+D3, for the relaxed crystal."], "values": {"lowest_optical_vibration_at_Γ_in_cm⁻¹": 280, "highest_vibration_at_Γ_without_the_longitudinal_shift_in_cm⁻¹": 3722}, "structure": {"cell": {"a": 3.159, "c": 4.609}, "sites": [["Mg", "1a", 0, 0, 0], ["O", "2d", "1/3", "2/3", 0.2258], ["H", "2d", "1/3", "2/3", 0.436]], "relaxed_in": "PBE+D3", "starting_structure": "a measured one from the Crystallography Open Database"}, "notes_on_the_results": {"notes": ["Optical vibrations at Γ in cm⁻¹, each with the element that has the largest share of its kinetic energy: 280 (×2, 99% O), 363 (×2, 58% Mg), 404 (×2, 93% H), 454 (94% O), 472 (58% Mg), 844 (×2, 99% H), 3670 (94% H), 3722 (94% H). In a polar crystal these are the transverse frequencies.", "Each element's frequency in cm⁻¹, if one of its atoms moved in every primitive cell, all in step, with the other atoms held, as a root mean square over sites and directions: Mg 308, O 599 and H 2140. That leaves out the forces between an atom and its own copies, the nearest 3.2 Å away, so an atom that moved alone could be far faster. The root mean square of all the frequencies at Γ, with the three acoustic ones as zero, is 1412 cm⁻¹."]}, "run_times": {"this_calculation": ["Our DFT code, PBE+D3 DFPT Γ-point phonons with their ground state (5 atoms, 245 k-points): 4 s on 4 vCPUs (Intel Xeon)."]}}